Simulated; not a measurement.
{"formula": "DyPtSb", "space_group": "F-43m", "property": "dielectric response", "method": {"name": "r²SCAN perturbation theory, at 0 K", "program": "our DFT code", "known_error": "In our tests against measurements, in r²SCAN, electronic permittivities over 5, in transition metals' compounds, were typically 16% too high (12 crystals), and static ones under 20 in those compounds were 13% off (10, mostly measured at room temperature), but no tested crystal had 4f in the core without being an oxide."}, "notes": ["In our tests on crystals that have gaps under 1.5 eV and no Pb or Bi, the electronic permittivity was up to 40% off.", "The indices and the reflectance, at normal incidence, hold well below the gap and above the vibrations, and the polarisability is by Clausius and Mossotti's relation.", "The listed frequencies are harmonic, at Γ and transverse, with each degenerate set given once. Stability away from Γ wasn't calculated.", "The static permittivity is for a cell that keeps its shape, so it leaves out any part from a piezoelectric strain.", "The remaining notes are on the crystal's structure and ground state.", "Dy is calculated as trivalent, with its 4f electrons held in the core, so their moment and levels are left out. Its PAW file is pslibrary's, regenerated with an added f projector that was set by agreement with VASP.", "The ground state's band edges weren't searched for again with spin–orbit coupling, so its gap with that may be too wide. The ground state's two gaps alone don't show whether spin–orbit coupling has inverted the bands.", "With spin–orbit coupling a gap in r²SCAN is usually too narrow, unless the bands are inverted, so it needn't be nearer the real one than the gap without.", "The ground state's values with spin–orbit coupling are our DFT code's without it, plus the changes that VASP finds in r²SCAN, since our DFT code can't add it with our PAW files that hold 4f electrons in the core."], "caution": "Some of these results are doubtful; see the notes after them.", "structure": {"cell": {"a": 6.568}, "sites": [["Dy", "4a", 0, 0, 0], ["Pt", "4c", 0.25, 0.25, 0.25], ["Sb", "4b", 0.5, 0.5, 0.5]], "relaxed_in": "r²SCAN", "starting_structure": "a calculated one from the Materials Project"}, "values": {"static_permittivity": 19.4, "electronic_permittivity": 17.9, "ionic_permittivity": 1.44, "refractive_index": 4.24, "principal_refractive_indices": [4.235, 4.235, 4.235], "birefringence": 0.0, "reflectance_below_the_gap": 0.382, "electronic_polarisability_Å3_per_formula_unit": 14.4, "static_permittivity_tensor": [[19.4, 0, 0], [0, 19.4, 0], [0, 0, 19.4]], "electronic_permittivity_tensor": [[17.9, 0, 0], [0, 17.9, 0], [0, 0, 17.9]], "born_charges_e": [{"site": "Dy", "mean": 1.73}, {"site": "Pt", "mean": -1.91}, {"site": "Sb", "mean": 0.17}], "infrared_active_frequencies_cm-1": [126, 152], "permittivity_that_each_adds": [1.0, 0.44], "other_optical_frequencies_cm-1": [], "highest_polar_longitudinal_frequency_cm-1": 154}, "ground_state": {"method": "r²SCAN", "program": "our DFT code", "energy_above_hull_meV_per_atom": 0, "magnetic_order_without_4f_moments": "none"}, "notes_on_the_results": {"notes": ["The k-mesh may be coarse for the vibrations. It wasn't refined further, since a small error in their forces would change the static permittivity by under 4%.", "The least direct gap is only 0.44 eV in r²SCAN, whose gaps are usually too narrow, so the electronic permittivity and the figures that grow with it may be too large. In our tests r²SCAN's ε∞ was 7% above measurement in GaAs, but 29% in Cu₂O, whose band edge has d states.", "Of the 1.44 that the ions add to the mean permittivity, 1.00 comes from the vibration at 126 cm⁻¹ (kinetic energy 55% Pt and 36% Sb) and 0.44 from that at 152 cm⁻¹ (57% Dy and 39% Sb). The polar vibrations' mean frequency, weighted by what each adds and taken over inverse squares, is 132 cm⁻¹.", "The lowest optical vibration's kinetic energy is 55% Pt and 36% Sb, and the highest one's 57% Dy and 39% Sb.", "Spin–orbit coupling more than halves the gap in r²SCAN, so these values, which leave it out, may be far off.", "The remaining notes are on the crystal's structure and ground state.", "Without spin–orbit coupling, a narrow gap in r²SCAN of a compound of Sb, Te, Hg or Tl can be too wide as well as too narrow."]}, "run_times": {"this_property": ["Our DFT code, r²SCAN DFPT Γ-point phonons, permittivity and Born charges with their ground state (3 atoms, 8×8×8 k-mesh, 10×10×10 non-uniform k-mesh for the field's response in a reduced basis): 2.3 min on 4 vCPUs (AMD EPYC)."]}}